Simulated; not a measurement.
{"formula": "CaFe2AsN", "space_group": "Cmcm", "property": "altermagnetism and spin splitting", "method": {"name": "r²SCAN", "program": "dft", "known_error": "Its classing of a given order agreed with a second analysis for all 137 antiferromagnets in our tests, so it is as sure as the calculated order and structure."}, "notes": ["In the calculated order, spins are parallel out to 2.74 Å, and opposed in all of the Fe–Fe pairs at 2.90 Å and in 1/3 at 3.63 Å. The real crystal's pattern can be another.", "The remaining notes are on the crystal's structure and ground state.", "r²SCAN can give a metal moments that are too large, or that the real one lacks, and can choose the wrong order."], "caution": "The crystal's structure or ground state is in some doubt; see the notes after the results.", "values": {"is_altermagnet": false, "largest_spin_moment_within_a_sphere_μB": 2.48, "best_other_order_less_best_altermagnet_meV_per_magnetic_atom": -225}, "structure": {"cell": {"a": 3.627, "b": 10.995, "c": 7.214}, "sites": [["Ca", "4c", 0, 0.4635, 0.25], ["Fe", "8f", 0, 0.1623, 0.049], ["As", "4c", 0, 0.7349, 0.25], ["N", "4a", 0, 0, 0]], "relaxed_in": "r²SCAN", "starting_structure": "a calculated one from the Alexandria database"}, "ground_state": {"method": "r²SCAN", "program": "dft", "energy_above_hull_meV_per_atom": 0, "magnetic_order": "antiferromagnetic"}, "notes_on_the_results": {"notes": ["It isn't an altermagnet, since a translation takes one spin's atoms to the other's, which makes the two spins' bands the same at every k-point. Of the orders that were searched, the best altermagnet lies 225 meV per Fe higher.", "The remaining notes are on the crystal's structure and ground state.", "The ground state's bands, in r²SCAN, touch or overlap only slightly, and that functional can close a real gap."]}}